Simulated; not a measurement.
{"material": "amorphous Sn₀.₇La₀.₃O₁.₈₅ on InAs", "family": "amorphous insulators on silicon, germanium and other cubic channels", "design": {"channel": "InAs", "host": "Sn", "guest": "La", "share": 0.3, "nitrogen": 0}, "what": "one periodic stack of amorphous Sn₀.₇La₀.₃O₁.₈₅ and InAs(001), with two interfaces", "formula": "In48La16Sn38As40O112", "method": "A stack is periodic, with two abrupt interfaces on InAs(001), and has no native oxide, interlayer, hydrogen or fixed charge. Both of the channel's faces end in In. The insulator has just enough extra anions to take the electrons of the faces' cut bonds. The insulator was melted and quenched between the faces by the learned potential PET-MAD, with every mass set to 25 u, under restraints that keep the channel whole, its back bonds free of anions, the anions apart and the film unpolarised. Then r²SCAN relaxed it for up to about eight steps at one k-point, with the channel's inner planes held, and lined up the two sides by the potentials at their atoms. The insulator's edges are medians over 6 cells of the glass alone, which PET-MAD quenched and r²SCAN relaxed. They are from PBE0 with 1/ε∞ of exact exchange, in one snapshot of PET-MAD's zero-point and 300 K vibrations. The channel's edges are HSE06's at r²SCAN's lattice, with the valence edge raised as spin–orbit coupling raises r²SCAN's. The code is our DFT code, but for the channel's lattice and spin–orbit shift and the glass's ε∞, which are VASP's.", "check_against_measurements": {"summary": "This method failed its check, against internal photoemission from one group on 12 channels and photoemission from seven groups on silicon. Between channels, a change in the insulator's conduction edge over the channel's valence edge was 0.68 eV off (root mean square), where 0.5 was allowed and predicting no change gives 0.70. A change of insulator was 0.69 eV off for electrons, against 0.64, and 0.87 for holes, against 0.92. Without silica, both were about twice as far off as predicting no change. Against internal photoemission, the conduction edges of insulators other than silica lay 0.5 eV too low on silicon, on average, and 0.5 eV too high on germanium. Barriers for holes were 0.7 eV too high on average, and Al₂O₃'s and HfO₂'s on silicon 0.9 to 2.3 eV too high. Nine of the alloy channels weren't compared, SiGe among them. The channel's gap, which the barrier for electrons subtracts, is unchecked, as are the density, the permittivity and the bonds.", "properties": {}}, "caveats": ["The potential feels no long-range field, and it sets where the ions near the interface end up, and so the interface's dipole. Melting eight pairs again in r²SCAN moved their mean barriers by up to 0.7 eV, and the standard errors leave that out.", "A stack has a gap if r²SCAN gives it over 0.3 eV at its one k-point. The others are averaged in, and the mean is unsound if they are the majority.", "By our own rule, a cell is partly crystallised if its cations' strongest Bragg peak is over half a perfect crystal's. Glassy ones have 0.15 to 0.4 of it, and some lie between.", "The hybrid's gaps of these glasses can miss those of real films by about 2 eV either way. Silica's is 9.9 eV against a measured 8.9 (Afanas'ev and Stesmans, 2000)."], "this_stack": {"electron_barrier_ev": 0.825, "hole_barrier_ev": 2.785, "r2scan_gap_at_one_k_point_ev": 0.125}, "mean_of_all_stacks": {"electron_barrier_ev": 0.763, "hole_barrier_ev": 2.848, "percent_with_a_gap": 70.0}, "partly_crystallised": false, "strongest_bragg_peak_of_the_cations": 0.27, "mean_atom_of_the_channel_faces": {"bonds_to_insulator_anions": 2.75, "bonds_to_insulator_cations": 0.062, "bonds_along_the_face": 0.0, "share_with_under_four_bonds": 0.0}, "largest_force_left_ev_angstrom": 0.098, "quench_ps": 13.8, "structure_from_learned_potential": {"lattice_angstrom": [[12.219, 0.0, 0.0], [0.0, 12.219, 0.0], [0.0, 0.0, 34.484]], "sites_fractional": [["In", 0.0171, 0.9462, 0.4559], ["In", 0.2655, 0.2932, 0.4514], ["In", 0.0039, 0.5045, 0.4427], ["In", 0.2265, 0.7476, 0.4387], ["In", 0.5227, 0.0428, 0.4452], ["In", 0.7817, 0.2342, 0.4501], ["In", 0.534, 0.4912, 0.4378], ["In", 0.7311, 0.7593, 0.4387], ["As", 0.1284, 0.3764, 0.3995], ["As", 0.3743, 0.1448, 0.4023], ["As", 0.1249, 0.8811, 0.3934], ["As", 0.3821, 0.6224, 0.4005], ["As", 0.6512, 0.3541, 0.3994], ["As", 0.8973, 0.1095, 0.4027], ["As", 0.613, 0.8922, 0.3959], ["As", 0.8742, 0.6328, 0.4011], ["In", 0.9993, 0.2459, 0.3568], ["In", 0.2613, 0.0117, 0.3551], ["In", 0.9976, 0.7492, 0.3535], ["In", 0.2545, 0.5034, 0.3558], ["In", 0.5041, 0.2525, 0.355], ["In", 0.7574, 0.0092, 0.3563], ["In", 0.4974, 0.7494, 0.355], ["In", 0.7547, 0.5009, 0.356], ["As", 0.125, 0.125, 0.31], ["As", 0.375, 0.375, 0.31], ["As", 0.125, 0.625, 0.31], ["As", 0.375, 0.875, 0.31], ["As", 0.625, 0.125, 0.31], ["As", 0.875, 0.375, 0.31], ["As", 0.625, 0.625, 0.31], ["As", 0.875, 0.875, 0.31], ["In", 0.0, 0.0, 0.2657], ["In", 0.25, 0.25, 0.2657], ["In", 0.0, 0.5, 0.2657], ["In", 0.25, 0.75, 0.2657], ["In", 0.5, 0.0, 0.2657], ["In", 0.75, 0.25, 0.2657], ["In", 0.5, 0.5, 0.2657], ["In", 0.75, 0.75, 0.2657], ["As", 0.125, 0.375, 0.2215], ["As", 0.375, 0.125, 0.2215], ["As", 0.125, 0.875, 0.2215], ["As", 0.375, 0.625, 0.2215], ["As", 0.625, 0.375, 0.2215], ["As", 0.875, 0.125, 0.2215], ["As", 0.625, 0.875, 0.2215], ["As", 0.875, 0.625, 0.2215], ["In", 0.0, 0.25, 0.1772], ["In", 0.25, 0.0, 0.1772], ["In", 0.0, 0.75, 0.1772], ["In", 0.25, 0.5, 0.1772], ["In", 0.5, 0.25, 0.1772], ["In", 0.75, 0.0, 0.1772], ["In", 0.5, 0.75, 0.1772], ["In", 0.75, 0.5, 0.1772], ["As", 0.125, 0.125, 0.1329], ["As", 0.375, 0.375, 0.1329], ["As", 0.125, 0.625, 0.1329], ["As", 0.375, 0.875, 0.1329], ["As", 0.625, 0.125, 0.1329], ["As", 0.875, 0.375, 0.1329], ["As", 0.625, 0.625, 0.1329], ["As", 0.875, 0.875, 0.1329], ["In", 0.9928, 0.0097, 0.0888], ["In", 0.2463, 0.2492, 0.0869], ["In", 0.0108, 0.4866, 0.0901], ["In", 0.2515, 0.752, 0.0906], ["In", 0.5037, 0.9993, 0.0855], ["In", 0.7478, 0.2492, 0.0866], ["In", 0.502, 0.4992, 0.0907], ["In", 0.7422, 0.7545, 0.0895], ["As", 0.1254, 0.3728, 0.04], ["As", 0.3756, 0.1271, 0.042], ["As", 0.138, 0.8952, 0.0514], ["As", 0.3813, 0.6297, 0.0493], ["As", 0.6326, 0.391, 0.0464], ["As", 0.8665, 0.1178, 0.0395], ["As", 0.628, 0.8685, 0.0397], ["As", 0.8748, 0.6177, 0.0542], ["In", 0.9676, 0.2655, 0.9949], ["In", 0.2542, 0.9954, 0.9952], ["In", 0.0134, 0.7466, 0.0213], ["In", 0.2677, 0.5178, 0.9982], ["In", 0.4848, 0.2855, 0.0056], ["In", 0.7788, 0.9599, 0.9904], ["In", 0.4819, 0.7546, 0.9944], ["In", 0.782, 0.5036, 0.9986], ["O", 0.0058, 0.266, 0.5448], ["O", 0.7783, 0.4621, 0.805], ["O", 0.2735, 0.9122, 0.8272], ["O", 0.7249, 0.455, 0.6549], ["O", 0.1146, 0.8299, 0.486], ["O", 0.1317, 0.6765, 0.9836], ["O", 0.7281, 0.1053, 0.6238], ["O", 0.1849, 0.1547, 0.6763], ["O", 0.7443, 0.7878, 0.8864], ["O", 0.2457, 0.1626, 0.4908], ["O", 0.0465, 0.6788, 0.7009], ["La", 0.2491, 0.0126, 0.8936], ["La", 0.7416, 0.2557, 0.6699], ["O", 0.4143, 0.7116, 0.7907], ["O", 0.6513, 0.8362, 0.4904], ["La", 0.4783, 0.517, 0.9201], ["Sn", 0.3258, 0.4576, 0.6854], ["La", 0.4283, 0.762, 0.7216], ["Sn", 0.9613, 0.0713, 0.6979], ["Sn", 0.9775, 0.2313, 0.6016], ["Sn", 0.0741, 0.544, 0.6696], ["O", 0.0234, 0.1968, 0.7281], ["La", 0.4954, 0.7199, 0.4968], ["O", 0.5315, 0.6383, 0.6408], ["O", 0.3352, 0.8103, 0.4811], ["Sn", 0.6263, 0.7307, 0.6086], ["O", 0.8433, 0.3217, 0.6061], ["La", 0.7298, 0.8467, 0.819], ["O", 0.0666, 0.097, 0.5896], ["Sn", 0.7067, 0.328, 0.9366], ["La", 0.8486, 0.7151, 0.6944], ["O", 0.2977, 0.1273, 0.8404], ["O", 0.0186, 0.2679, 0.9383], ["Sn", 0.602, 0.8435, 0.9049], ["O", 0.8209, 0.3431, 0.9794], ["O", 0.6584, 0.642, 0.7104], ["Sn", 0.9212, 0.5497, 0.7994], ["O", 0.4614, 0.4334, 0.6508], ["La", 0.442, 0.2427, 0.859], ["O", 0.8527, 0.5832, 0.7478], ["O", 0.6184, 0.3819, 0.5812], ["Sn", 0.5264, 0.0445, 0.7396], ["O", 0.8876, 0.6761, 0.833], ["O", 0.1528, 0.4666, 0.9563], ["O", 0.8896, 0.9278, 0.8285], ["O", 0.613, 0.639, 0.4523], ["O", 0.8577, 0.8808, 0.4638], ["O", 0.818, 0.4774, 0.5507], ["O", 0.0216, 0.4921, 0.5063], ["O", 0.6827, 0.0887, 0.4667], ["Sn", 0.0789, 0.2904, 0.6868], ["O", 0.2418, 0.1969, 0.5634], ["O", 0.0028, 0.0679, 0.4966], ["Sn", 0.255, 0.755, 0.9446], ["O", 0.4285, 0.927, 0.7591], ["O", 0.1513, 0.8892, 0.953], ["O", 0.4487, 0.1417, 0.7801], ["La", 0.6548, 0.1705, 0.557], ["O", 0.0499, 0.9608, 0.8872], ["O", 0.0732, 0.9513, 0.6976], ["O", 0.608, 0.2847, 0.8211], ["O", 0.9263, 0.2322, 0.8547], ["O", 0.6271, 0.9555, 0.9538], ["O", 0.5544, 0.4958, 0.7933], ["Sn", 0.6809, 0.404, 0.8491], ["O", 0.2556, 0.8381, 0.7112], ["O", 0.9463, 0.5956, 0.634], ["O", 0.23, 0.1105, 0.9519], ["O", 0.5966, 0.2215, 0.9651], ["O", 0.63, 0.5569, 0.8664], ["O", 0.216, 0.0458, 0.7515], ["La", 0.3521, 0.6465, 0.5995], ["O", 0.4456, 0.1172, 0.9074], ["Sn", 0.7511, 0.9626, 0.4959], ["Sn", 0.0536, 0.5913, 0.939], ["O", 0.3618, 0.8199, 0.5647], ["Sn", 0.9792, 0.3472, 0.8882], ["Sn", 0.2144, 0.1542, 0.6181], ["O", 0.5241, 0.7889, 0.8543], ["O", 0.1891, 0.6798, 0.5503], ["O", 0.0615, 0.4884, 0.8072], ["O", 0.751, 0.0181, 0.548], ["O", 0.8725, 0.0033, 0.9396], ["O", 0.3891, 0.4633, 0.5749], ["Sn", 0.4666, 0.3389, 0.6002], ["Sn", 0.1809, 0.5543, 0.5106], ["O", 0.3825, 0.3939, 0.9751], ["O", 0.4862, 0.0536, 0.5036], ["O", 0.8032, 0.4012, 0.8906], ["O", 0.4298, 0.5616, 0.711], ["La", 0.2272, 0.3011, 0.9353], ["O", 0.6335, 0.989, 0.8775], ["O", 0.9366, 0.1824, 0.656], ["O", 0.6684, 0.489, 0.9522], ["La", 0.5186, 0.3244, 0.7632], ["O", 0.3516, 0.8581, 0.9786], ["Sn", 0.5997, 0.0946, 0.9237], ["Sn", 0.7596, 0.9659, 0.7308], ["Sn", 0.2395, 0.0033, 0.6964], ["O", 0.4196, 0.3703, 0.4623], ["O", 0.5794, 0.8925, 0.6076], ["O", 0.9724, 0.4137, 0.6745], ["Sn", 0.4009, 0.4224, 0.5173], ["O", 0.7749, 0.2632, 0.5128], ["La", 0.201, 0.5155, 0.8549], ["Sn", 0.8379, 0.4876, 0.6138], ["O", 0.1404, 0.3442, 0.8779], ["O", 0.1477, 0.605, 0.4572], ["O", 0.6543, 0.9966, 0.7733], ["O", 0.2329, 0.5602, 0.6493], ["O", 0.3436, 0.2575, 0.6319], ["La", 0.8093, 0.6182, 0.9008], ["O", 0.393, 0.801, 0.6452], ["O", 0.5627, 0.7236, 0.9414], ["O", 0.1126, 0.2953, 0.6267], ["Sn", 0.117, 0.1249, 0.5301], ["O", 0.5776, 0.1883, 0.7131], ["La", 0.8706, 0.0716, 0.8739], ["Sn", 0.9037, 0.3716, 0.5169], ["O", 0.658, 0.6854, 0.792], ["Sn", 0.6906, 0.5504, 0.7601], ["Sn", 0.9913, 0.8899, 0.9375], ["O", 0.9121, 0.8431, 0.987], ["Sn", 0.6511, 0.5176, 0.5526], ["O", 0.749, 0.7961, 0.6389], ["O", 0.8203, 0.8272, 0.7484], ["O", 0.1714, 0.4244, 0.7026], ["O", 0.9776, 0.7425, 0.9114], ["O", 0.891, 0.3746, 0.4595], ["O", 0.3951, 0.6074, 0.8603], ["O", 0.2362, 0.3969, 0.5069], ["O", 0.2311, 0.9946, 0.5393], ["Sn", 0.3366, 0.7647, 0.8415], ["O", 0.6402, 0.4225, 0.7233], ["O", 0.1888, 0.7005, 0.8294], ["Sn", 0.7082, 0.9564, 0.6417], ["O", 0.1805, 0.649, 0.9073], ["O", 0.5597, 0.238, 0.6352], ["O", 0.3553, 0.3885, 0.8886], ["O", 0.9955, 0.5143, 0.8898], ["O", 0.3515, 0.5835, 0.51], ["Sn", 0.364, 0.1165, 0.533], ["Sn", 0.2317, 0.8333, 0.5261], ["O", 0.4373, 0.0662, 0.584], ["Sn", 0.5843, 0.5236, 0.678], ["O", 0.9012, 0.5787, 0.9609], ["O", 0.731, 0.6068, 0.5947], ["O", 0.4058, 0.0586, 0.6939], ["O", 0.7343, 0.181, 0.9098], ["O", 0.4537, 0.2668, 0.5443], ["Sn", 0.5304, 0.6352, 0.8256], ["La", 0.0335, 0.8055, 0.8443], ["O", 0.8502, 0.9448, 0.6786], ["O", 0.5841, 0.3525, 0.8957], ["O", 0.3604, 0.634, 0.9608], ["O", 0.5584, 0.4882, 0.5067], ["Sn", 0.1059, 0.8111, 0.7373], ["O", 0.379, 0.3185, 0.7124], ["O", 0.5544, 0.6632, 0.5609], ["Sn", 0.4034, 0.9244, 0.6089], ["O", 0.6244, 0.9533, 0.6952], ["Sn", 0.4445, 0.2089, 0.6755], ["Sn", 0.3233, 0.0333, 0.7928], ["O", 0.8141, 0.1167, 0.7217], ["O", 0.2665, 0.9996, 0.6349], ["O", 0.3192, 0.8296, 0.8967]]}, "structure_after_r2scan": {"lattice_angstrom": [[12.219, 0.0, 0.0], [0.0, 12.219, 0.0], [0.0, 0.0, 34.484]], "sites_fractional": [["In", 0.0092, 0.9547, 0.4545], ["In", 0.26, 0.301, 0.449], ["In", 0.9985, 0.5069, 0.4413], ["In", 0.2147, 0.7504, 0.4356], ["In", 0.5186, 0.0407, 0.441], ["In", 0.7731, 0.2407, 0.4506], ["In", 0.5321, 0.4999, 0.4402], ["In", 0.7284, 0.764, 0.4409], ["As", 0.1234, 0.3798, 0.3978], ["As", 0.3717, 0.1491, 0.4009], ["As", 0.1182, 0.8904, 0.3914], ["As", 0.3775, 0.6249, 0.4005], ["As", 0.6466, 0.3614, 0.3999], ["As", 0.8896, 0.1151, 0.4019], ["As", 0.6125, 0.8905, 0.3948], ["As", 0.8699, 0.6375, 0.4016], ["In", 0.999, 0.2457, 0.3562], ["In", 0.2635, 0.014, 0.3547], ["In", 0.9969, 0.7492, 0.3537], ["In", 0.2549, 0.5034, 0.3555], ["In", 0.5051, 0.2542, 0.355], ["In", 0.7566, 0.0066, 0.3557], ["In", 0.496, 0.748, 0.3551], ["In", 0.755, 0.5025, 0.3562], ["As", 0.125, 0.125, 0.31], ["As", 0.375, 0.375, 0.31], ["As", 0.125, 0.625, 0.31], ["As", 0.375, 0.875, 0.31], ["As", 0.625, 0.125, 0.31], ["As", 0.875, 0.375, 0.31], ["As", 0.625, 0.625, 0.31], ["As", 0.875, 0.875, 0.31], ["In", 0.0, 0.0, 0.2657], ["In", 0.25, 0.25, 0.2657], ["In", 0.0, 0.5, 0.2657], ["In", 0.25, 0.75, 0.2657], ["In", 0.5, 0.0, 0.2657], ["In", 0.75, 0.25, 0.2657], ["In", 0.5, 0.5, 0.2657], ["In", 0.75, 0.75, 0.2657], ["As", 0.125, 0.375, 0.2215], ["As", 0.375, 0.125, 0.2215], ["As", 0.125, 0.875, 0.2215], ["As", 0.375, 0.625, 0.2215], ["As", 0.625, 0.375, 0.2215], ["As", 0.875, 0.125, 0.2215], ["As", 0.625, 0.875, 0.2215], ["As", 0.875, 0.625, 0.2215], ["In", 0.0, 0.25, 0.1772], ["In", 0.25, 0.0, 0.1772], ["In", 0.0, 0.75, 0.1772], ["In", 0.25, 0.5, 0.1772], ["In", 0.5, 0.25, 0.1772], ["In", 0.75, 0.0, 0.1772], ["In", 0.5, 0.75, 0.1772], ["In", 0.75, 0.5, 0.1772], ["As", 0.125, 0.125, 0.1329], ["As", 0.375, 0.375, 0.1329], ["As", 0.125, 0.625, 0.1329], ["As", 0.375, 0.875, 0.1329], ["As", 0.625, 0.125, 0.1329], ["As", 0.875, 0.375, 0.1329], ["As", 0.625, 0.625, 0.1329], ["As", 0.875, 0.875, 0.1329], ["In", 0.9931, 0.0082, 0.0883], ["In", 0.2475, 0.2471, 0.0861], ["In", 0.0097, 0.4869, 0.0893], ["In", 0.2544, 0.7487, 0.0901], ["In", 0.5041, 0.9979, 0.0851], ["In", 0.7487, 0.2469, 0.0858], ["In", 0.5029, 0.498, 0.0902], ["In", 0.7434, 0.7531, 0.0887], ["As", 0.1201, 0.3664, 0.0389], ["As", 0.3702, 0.1184, 0.0407], ["As", 0.1351, 0.8882, 0.0507], ["As", 0.3767, 0.6212, 0.0476], ["As", 0.6277, 0.3841, 0.0448], ["As", 0.8625, 0.1101, 0.0381], ["As", 0.6232, 0.8632, 0.0383], ["As", 0.869, 0.611, 0.052], ["In", 0.961, 0.2571, 0.9935], ["In", 0.2455, 0.9844, 0.9932], ["In", 0.0094, 0.7408, 0.0207], ["In", 0.2581, 0.5072, 0.9969], ["In", 0.479, 0.2752, 0.0045], ["In", 0.7738, 0.9502, 0.9886], ["In", 0.4745, 0.7456, 0.9934], ["In", 0.7737, 0.4936, 0.9966], ["O", 0.0072, 0.2738, 0.5449], ["O", 0.7671, 0.4538, 0.8042], ["O", 0.2738, 0.8996, 0.8246], ["O", 0.726, 0.4469, 0.6552], ["O", 0.1011, 0.8341, 0.4837], ["O", 0.1221, 0.6666, 0.9815], ["O", 0.7431, 0.0976, 0.6279], ["O", 0.1868, 0.1349, 0.6719], ["O", 0.7301, 0.774, 0.8842], ["O", 0.2434, 0.1696, 0.4876], ["O", 0.0445, 0.6608, 0.695], ["La", 0.2413, 0.0007, 0.891], ["La", 0.756, 0.2502, 0.6736], ["O", 0.4012, 0.6971, 0.7903], ["O", 0.6502, 0.8438, 0.4921], ["La", 0.4675, 0.5032, 0.9201], ["Sn", 0.3233, 0.4406, 0.6819], ["La", 0.4413, 0.7383, 0.7289], ["Sn", 0.9709, 0.0511, 0.6942], ["Sn", 0.9813, 0.2312, 0.6013], ["Sn", 0.0692, 0.5196, 0.667], ["O", 0.0361, 0.1699, 0.7272], ["La", 0.4877, 0.7423, 0.4982], ["O", 0.5202, 0.6002, 0.6355], ["O", 0.3209, 0.8074, 0.4783], ["Sn", 0.5954, 0.7292, 0.6129], ["O", 0.8387, 0.3108, 0.6053], ["La", 0.7165, 0.8392, 0.8183], ["O", 0.0678, 0.0969, 0.5868], ["Sn", 0.6983, 0.3154, 0.9354], ["La", 0.8426, 0.7017, 0.6942], ["O", 0.292, 0.1135, 0.8362], ["O", 0.0091, 0.2543, 0.9363], ["Sn", 0.5902, 0.8328, 0.9037], ["O", 0.8135, 0.3325, 0.9775], ["O", 0.6418, 0.6314, 0.7098], ["Sn", 0.9122, 0.5364, 0.7981], ["O", 0.4665, 0.3985, 0.6528], ["La", 0.4328, 0.2316, 0.857], ["O", 0.8417, 0.5717, 0.7466], ["O", 0.6156, 0.3876, 0.5806], ["Sn", 0.5289, 0.0374, 0.7366], ["O", 0.8771, 0.6646, 0.8303], ["O", 0.1424, 0.4558, 0.9538], ["O", 0.8774, 0.9188, 0.8261], ["O", 0.6067, 0.6483, 0.4557], ["O", 0.8507, 0.8918, 0.4632], ["O", 0.8079, 0.4777, 0.5489], ["O", 0.0146, 0.4985, 0.5058], ["O", 0.6733, 0.0951, 0.465], ["Sn", 0.084, 0.2714, 0.6871], ["O", 0.2443, 0.1963, 0.5608], ["O", 0.0019, 0.0827, 0.4931], ["Sn", 0.2451, 0.7432, 0.9436], ["O", 0.4367, 0.9158, 0.7577], ["O", 0.1423, 0.8788, 0.9505], ["O", 0.4447, 0.1315, 0.7759], ["La", 0.6773, 0.1803, 0.5651], ["O", 0.0418, 0.9497, 0.8845], ["O", 0.0848, 0.9325, 0.6905], ["O", 0.5962, 0.279, 0.8178], ["O", 0.9175, 0.2257, 0.8513], ["O", 0.6176, 0.9442, 0.9514], ["O", 0.5393, 0.4902, 0.7897], ["Sn", 0.6733, 0.3899, 0.8486], ["O", 0.2713, 0.82, 0.7029], ["O", 0.9483, 0.5639, 0.6287], ["O", 0.2247, 0.0984, 0.9491], ["O", 0.5886, 0.2092, 0.9631], ["O", 0.6197, 0.5429, 0.8643], ["O", 0.2225, 0.0187, 0.7467], ["La", 0.3386, 0.6372, 0.5917], ["O", 0.4393, 0.1049, 0.9044], ["Sn", 0.7442, 0.9736, 0.4954], ["Sn", 0.0441, 0.5809, 0.937], ["O", 0.3553, 0.8219, 0.5587], ["Sn", 0.9708, 0.3355, 0.8869], ["Sn", 0.218, 0.1439, 0.6145], ["O", 0.5105, 0.7767, 0.853], ["O", 0.1747, 0.6871, 0.5481], ["O", 0.055, 0.4794, 0.8027], ["O", 0.761, 0.0281, 0.5471], ["O", 0.8633, 0.9908, 0.9368], ["O", 0.3847, 0.4535, 0.5754], ["Sn", 0.467, 0.3275, 0.5969], ["Sn", 0.1727, 0.5587, 0.5095], ["O", 0.3747, 0.3822, 0.9733], ["O", 0.4611, 0.0236, 0.4962], ["O", 0.795, 0.3892, 0.8892], ["O", 0.4245, 0.5412, 0.7095], ["La", 0.2197, 0.2904, 0.934], ["O", 0.625, 0.9761, 0.8748], ["O", 0.9464, 0.171, 0.6552], ["O", 0.6589, 0.4763, 0.9501], ["La", 0.5069, 0.3183, 0.7605], ["O", 0.342, 0.8457, 0.9775], ["Sn", 0.593, 0.083, 0.9213], ["Sn", 0.764, 0.9576, 0.7303], ["Sn", 0.2524, 0.9873, 0.6911], ["O", 0.4108, 0.3804, 0.4605], ["O", 0.5942, 0.9005, 0.6012], ["O", 0.9703, 0.3907, 0.6794], ["Sn", 0.3929, 0.4229, 0.5166], ["O", 0.7771, 0.2649, 0.5128], ["La", 0.189, 0.5031, 0.8536], ["Sn", 0.8203, 0.4817, 0.6095], ["O", 0.1313, 0.3308, 0.8757], ["O", 0.1443, 0.6053, 0.4555], ["O", 0.6567, 0.9944, 0.7713], ["O", 0.2289, 0.5383, 0.6451], ["O", 0.3474, 0.2423, 0.6284], ["La", 0.7996, 0.6062, 0.8988], ["O", 0.4357, 0.7869, 0.6304], ["O", 0.5507, 0.713, 0.9398], ["O", 0.1165, 0.2908, 0.6269], ["Sn", 0.1166, 0.1325, 0.5275], ["O", 0.582, 0.1844, 0.7106], ["La", 0.8666, 0.0634, 0.8717], ["Sn", 0.902, 0.3751, 0.5159], ["O", 0.6394, 0.6798, 0.7891], ["Sn", 0.68, 0.5416, 0.7598], ["Sn", 0.9831, 0.8785, 0.9353], ["O", 0.9078, 0.8344, 0.9855], ["Sn", 0.6383, 0.5267, 0.5522], ["O", 0.7218, 0.7821, 0.6457], ["O", 0.8123, 0.8139, 0.7469], ["O", 0.1719, 0.4092, 0.7019], ["O", 0.9662, 0.732, 0.9089], ["O", 0.8889, 0.3764, 0.4586], ["O", 0.3831, 0.5943, 0.8588], ["O", 0.2283, 0.4019, 0.5055], ["O", 0.2244, 0.9984, 0.5354], ["Sn", 0.3251, 0.7512, 0.8418], ["O", 0.6395, 0.411, 0.7228], ["O", 0.1782, 0.6907, 0.8272], ["Sn", 0.7112, 0.947, 0.6413], ["O", 0.1698, 0.64, 0.9051], ["O", 0.5655, 0.2215, 0.6288], ["O", 0.3455, 0.3764, 0.8864], ["O", 0.9874, 0.5025, 0.887], ["O", 0.3429, 0.5863, 0.5161], ["Sn", 0.3641, 0.1165, 0.5272], ["Sn", 0.2193, 0.8382, 0.5229], ["O", 0.4435, 0.0677, 0.5764], ["Sn", 0.5798, 0.5068, 0.677], ["O", 0.8918, 0.5647, 0.958], ["O", 0.7186, 0.6101, 0.5948], ["O", 0.4139, 0.0514, 0.6901], ["O", 0.7269, 0.1698, 0.9073], ["O", 0.4522, 0.2662, 0.5395], ["Sn", 0.52, 0.6227, 0.8257], ["La", 0.022, 0.7941, 0.8421], ["O", 0.8558, 0.9276, 0.6771], ["O", 0.5758, 0.3383, 0.8939], ["O", 0.3486, 0.6206, 0.9587], ["O", 0.5509, 0.4866, 0.5064], ["Sn", 0.1189, 0.7932, 0.7287], ["O", 0.3689, 0.2985, 0.7098], ["O", 0.54, 0.6674, 0.5605], ["Sn", 0.4166, 0.9246, 0.5998], ["O", 0.6296, 0.9525, 0.6943], ["Sn", 0.453, 0.2041, 0.6719], ["Sn", 0.3245, 0.0186, 0.7899], ["O", 0.8274, 0.1029, 0.7202], ["O", 0.2815, 0.9877, 0.6292], ["O", 0.309, 0.819, 0.8957]]}, "definitions": "The barrier for holes is the channel's valence edge less the insulator's, and that for electrons is the insulator's conduction edge less the channel's. By our own rule, the glass's valence edge passes over one filled level for every 20 anions, which in oxides usually puts it 0.2 to 0.7 eV under the highest, and with nitrogen can put it further. Its conduction edge passes over up to as many empty levels that are spread over fewer than ten atoms.", "run_times": ["r²SCAN and HSE06 on the channel's crystal in our DFT code (8 atoms): 52 s on 16 vCPUs (AMD EPYC).", "melt, quench and vibrations of the glass with PET-MAD, 6 runs (114 atoms): 973 to 2,774 s each on 4 vCPUs (AMD EPYC, Intel Xeon).", "r²SCAN relaxation of the glass in our DFT code, 6 runs (114 atoms): 178 to 932 s each on 16 vCPUs (AMD EPYC, Intel Xeon).", "levels of the glass in our DFT code, once with HSE06 and twice with dielectric-dependent PBE0, 6 runs (114 atoms): 423 to 770 s each on 16 vCPUs (AMD EPYC, Intel Xeon).", "melt and quench of the insulator on the channel with PET-MAD, 10 runs (254 atoms): 618 to 1,556 s each on 16 vCPUs (AMD EPYC, Intel Xeon).", "r²SCAN relaxation of the stack in our DFT code, 10 runs (254 atoms): 526 to 1,559 s each on 16 vCPUs (AMD EPYC, Intel Xeon)."]}